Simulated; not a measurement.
{"formula": "Nb2Al0.25In0.75C", "space_group": "P6_3/mmc", "property": "random alloy", "of": {"alloy": "Nb2Al1-xInxC", "x": 0.75}, "method": {"name": "r²SCAN on a special quasirandom cell of 64 atoms, at 0 K and without the entropy of mixing", "program": "The DFT code, and icet 4.0 for the arrangement", "known_error": "We have no test on such alloys, and in our tests on eight alloys of two metals, the mixing energy missed the measured or fitted one by 17 meV per atom on average, and by 48 in Cu–Au."}, "notes": ["Neither end member was found to have moments, and the cell was calculated without spin.", "The cell holds only 4 Al atoms, so it is a rough stand-in for a random alloy.", "The distances are means over each shared site's 12 nearest atoms."], "values": {"mixing_energy_meV_per_atom": 7.8, "interaction_parameter_eV_per_shared_site": 0.167, "formation_energy_eV_per_atom": -0.535, "density_g_per_cm3": 7.78, "volume_Å3_per_atom": 15.52, "volume_above_vegards_law_percent": 0.2, "mean_nearest_neighbour_distances_Å": {"Nb–Al": 2.98, "Nb–In": 3.01, "Al–Al": 3.1, "Al–In": 3.15, "In–In": 3.18}}, "structure": {"cell": {"a": 3.161, "c": 14.346}, "sites": [["Nb", "4f", "1/3", "2/3", 0.584], [{"Al": 0.25, "In": 0.75}, "2c", "1/3", "2/3", 0.25], ["C", "2a", 0, 0, 0]], "relaxed_in": "r²SCAN", "starting_structure": "one between the relaxed Nb2AlC and Nb2InC, both begun in the structure of Nb2AlC, which is a calculated one from the Materials Project"}, "ground_state": {"method": "r²SCAN", "program": "dft", "energy_above_hull_meV_per_atom": 8}, "notes_on_the_results": {"notes": ["The mixing energy takes the end members on the cell's own k-points, and would be 7.7 meV per atom with them on their usual meshes. In our tests on small cells of metals, the k-points left errors of up to 4 meV per atom in the mixing energy.", "The structure is the supercell's average, in Nb2AlC's symmetry, and the atoms lie up to 0.06 Å from its sites. A learned potential took the relaxation's first steps, and DFT finished it.", "The formation energy is relative to bcc Nb, tetragonal In, fcc Al and graphite."]}, "run_times": {"this_property": ["r²SCAN single point, 5 runs (8 atoms): from 5 s (363 k-points, light settings) to 11 s (363 k-points, spin-polarised, light settings) on 4 vCPUs, summing to 41 s.", "r²SCAN relaxation (8 atoms, 432 k-points, 4 steps): 6 s on 4 vCPUs (AMD EPYC 9R45).", "r²SCAN single point with band energies (8 atoms, 507 k-points, bands at 164 k-points): 10 s on 4 vCPUs (Intel Xeon 6975P-C).", "The learned potential PET-MAD, first guess at the structure, which DFT may not use (8 atoms): 8 s on 4 vCPUs (AMD EPYC).", "r²SCAN single point, 5 runs (8 atoms): from 5 s (363 k-points, light settings) to 20 s (363 k-points, spin-polarised, light settings) on 4 vCPUs (Intel Xeon), summing to 52 s.", "r²SCAN single point, 3 runs: from 14 s (8 atoms, 864 k-points) to 3.1 min (64 atoms, 108 k-points) on 16 vCPUs, summing to 4.0 min.", "r²SCAN relaxation (8 atoms, 432 k-points, 4 steps): 23 s on 4 vCPUs (Intel Xeon).", "r²SCAN relaxation, 2 runs (4 steps): 14 s (8 atoms, 1,024 k-points) and 4.5 min (64 atoms, 50 k-points) on 16 vCPUs (Intel Xeon).", "r²SCAN single point with band energies (8 atoms, 432 k-points, bands at 164 k-points): 10 s on 4 vCPUs (Intel Xeon).", "The learned potential PET-MAD, relaxations of the shaken end members, with the choice of their supercell (64 atoms): 22 s on 4 vCPUs (Intel Xeon).", "icet and the learned potential PET-MAD, search for a special quasirandom structure, and its relaxation to start DFT from (64 atoms): 27 s on 4 vCPUs (Intel Xeon).", "Together these used 2.6 vCPU-hours.", "Its runs, timed or not, include those on its pure end members."]}}